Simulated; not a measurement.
{"formula": "C8H8CaO8", "space_group": "P-1", "property": "relaxed structure and formation energy", "method": {"name": "r²SCAN+rVV10", "program": "dft", "known_error": "On molecular and organic crystals with hydrogen in our tests, none with a Hubbard U, it put 14 formation energies 0.1 eV per atom below their measured enthalpies, and made volumes 5% too small, on average. Its competing phases and elements may have used any of our builds. Put on one zero, their energies agreed within 0.13 meV per atom in nine of ten, but about one magnetic run in fifty ended in another state."}, "notes": ["The hull is built from a list of measured and predicted phases of these elements, in the same method. Most of those were relaxed by a learned potential and then loosely by DFT, which in a few left the potential's cell as it was.", "The formation energy leaves out zero-point energy, which matters with so much hydrogen.", "An organic compound can lie far above the hull and still keep, since its bonds change only over high barriers.", "The groups are judged by their atoms' distances, and leave out bonds to metals.", "A label such as H1 counts that element's sites, in the structure's order.", "The formation energy is relative to fcc Ca, H₂ molecules, graphite and O₂ molecules.", "Our list of phases has no other structure of this formula, so none was compared.", "The gap in r²SCAN+rVV10 is typically 20 to 30% too narrow, by our tests."], "caution": "Some of these results are doubtful; see the notes after them.", "values": {"formation_energy_eV_per_atom": -0.973, "energy_above_hull_meV_per_atom": 122, "cohesive_energy_eV_per_atom": 5.19, "band_gap_eV": 2.37, "gap_is_direct": false, "least_direct_gap_eV": 2.38, "density_g_per_cm3": 1.95, "volume_Å3_per_atom": 9.27, "magnetic_order": "none", "covalent_groups_of_non_metals_per_formula_unit": {"H2O": 2, "C8H4O6": 1}, "dimensions_of_bonding": 3, "is_polar": false, "nearest_neighbours_Å": {"H–O": 0.97, "H–C": 1.08, "C–O": 1.25, "C–C": 1.39, "Ca–O": 2.34}, "neighbours": {"Ca": "7 O (1 at 2.34, 4 at 2.37 and 2 at 2.38 Å)", "H1, H6 and H8": "1 O at 0.97 to 0.98 Å, facing 1 O at 1.80 to 1.89 Å (O–H···O 149 to 167°)", "H2 and H4": "1 O at 1.01 to 1.02 Å, facing 1 O at 1.51 to 1.61 Å (O–H···O 153 to 162°)", "H3 and H7": "1 C at 1.08 Å", "H5": "1 O at 0.97 Å, facing 1 O at 2.05 Å (O–H···O 142°)", "C1 and C4": "2 O at 1.25 to 1.28 Å (122 to 123° apart) and 1 C at 1.49 to 1.50 Å", "C2 and C7": "1 H at 1.08 Å and 2 C at 1.39 to 1.40 Å (C–C–C 121 to 122°)", "C3 and C8": "3 C at 1.39 to 1.50 Å", "C5 and C6": "1 O at 1.35 to 1.36 Å and 2 C at 1.39 to 1.41 Å", "O1 and O8": "1 C at 1.25 to 1.28 Å and 1 Ca at 2.37 Å", "O2": "1 C at 1.26 Å", "O3 and O7": "2 H at 0.97 to 0.98 Å (104 to 110° apart) and 1 Ca at 2.34 to 2.38 Å", "O4": "1 C at 1.28 Å and 2 Ca at 2.37 Å", "O5": "1 H at 1.01 Å, 1 C at 1.35 Å and 1 Ca at 2.38 Å", "O6": "1 H at 1.02 Å and 1 C at 1.36 Å"}, "shortest_distances_of_other_pairs_Å": {"Ca–Ca": 3.81}, "lowest_mixture_of_other_formulas": [{"formula": "CaCO3·6H2O", "space_group": "C2/c", "share_of_atoms": 0.613, "formation_energy_eV_per_atom": -1.38, "structure_is_from": "the Materials Project"}, {"formula": "C", "share_of_atoms": 0.26}, {"formula": "CaCO3", "space_group": "Pnma", "share_of_atoms": 0.067, "formation_energy_eV_per_atom": -2.484, "structure_is_from": "the Materials Project"}, {"formula": "CO2", "space_group": "Pa-3", "share_of_atoms": 0.06, "formation_energy_eV_per_atom": -1.384, "structure_is_from": "the Materials Project"}], "energy_above_that_mixture_meV_per_atom": 122}, "structure": {"cell": {"a": 5.98, "b": 7.472, "c": 10.867, "alpha": 106.15, "beta": 94.31, "gamma": 93.13}, "sites": [["Ca", "2i", 0.1425, 0.0713, 0.1711], ["H", "2i", 0.1523, 0.249, 0.7628], ["H", "2i", 0.143, 0.4688, 0.2106], ["H", "2i", 0.1647, 0.6555, 0.0779], ["H", "2i", 0.1781, 0.822, 0.5977], ["H", "2i", 0.2935, 0.1062, 0.8162], ["H", "2i", 0.2647, 0.8884, 0.3832], ["H", "2i", 0.3512, 0.2512, 0.5887], ["H", "2i", 0.4689, 0.0035, 0.3592], ["C", "2i", 0.1236, 0.5614, 0.6544], ["C", "2i", 0.314, 0.5886, 0.0446], ["C", "2i", 0.3162, 0.5285, 0.5742], ["C", "2i", 0.3549, 0.8194, 0.9204], ["C", "2i", 0.3772, 0.4386, 0.0875], ["C", "2i", 0.4007, 0.6686, 0.5222], ["C", "2i", 0.4169, 0.3604, 0.5504], ["C", "2i", 0.4338, 0.654, 0.9584], ["O", "2i", 0.0352, 0.7167, 0.6676], ["O", "2i", 0.0554, 0.4405, 0.7067], ["O", "2i", 0.1444, 0.1333, 0.7879], ["O", "2i", 0.1692, 0.8778, 0.9599], ["O", "2i", 0.2581, 0.3813, 0.1722], ["O", "2i", 0.307, 0.8357, 0.5438], ["O", "2i", 0.3261, 0.9366, 0.3174], ["O", "2i", 0.4685, 0.8962, 0.8539]], "relaxed_in": "r²SCAN+rVV10", "before_relaxation": {"source": "a measured one from the Crystallography Open Database", "space_group": "P-1", "cell": {"a": 6.015, "b": 7.621, "c": 11.085, "alpha": 104.37, "beta": 93.32, "gamma": 91.77}, "sites": [["Ca", "2i", 0.136, 0.0726, 0.1678], ["H", "2i", 0.1434, 0.2278, 0.7657], ["H", "2i", 0.1638, 0.4519, 0.1953], ["H", "2i", 0.1855, 0.6453, 0.072], ["H", "2i", 0.2154, 0.8406, 0.5912], ["H", "2i", 0.2697, 0.1145, 0.8126], ["H", "2i", 0.2699, 0.9033, 0.3722], ["H", "2i", 0.3617, 0.2751, 0.5864], ["H", "2i", 0.4324, 0.0014, 0.3555], ["C", "2i", 0.1292, 0.5684, 0.659], ["C", "2i", 0.3128, 0.5871, 0.043], ["C", "2i", 0.3191, 0.5325, 0.5757], ["C", "2i", 0.3602, 0.8224, 0.9245], ["C", "2i", 0.372, 0.4352, 0.0823], ["C", "2i", 0.4036, 0.6671, 0.5223], ["C", "2i", 0.4171, 0.3657, 0.552], ["C", "2i", 0.4374, 0.6558, 0.9614], ["O", "2i", 0.0457, 0.723, 0.6747], ["O", "2i", 0.0622, 0.4494, 0.7101], ["O", "2i", 0.1427, 0.1358, 0.7914], ["O", "2i", 0.1743, 0.8809, 0.964], ["O", "2i", 0.2457, 0.3727, 0.162], ["O", "2i", 0.3145, 0.8347, 0.5428], ["O", "2i", 0.3186, 0.9476, 0.3183], ["O", "2i", 0.4749, 0.8971, 0.8595]]}}, "measured": ["Measured at an unlisted temperature: a = 6.015 Å, b = 7.621 Å, c = 11.085 Å, α = 104.37°, β = 93.32° and γ = 91.77° (Liang et al., Crystal Growth & Design, 2011; COD 4500151). The relaxed volume is 5.5% smaller. In the measured cell, the relaxed fractional coordinates put every atom but H within 0.14 Å of its measured place, and every H within 0.29 Å. A measured place of H is often rough, above all where it was found with X-rays, which hardly see H and put it too near the atom that it is bonded to."], "notes_on_the_results": {"notes": ["DFT reaches this structure both by itself and after a learned potential has taken the relaxation's first steps. No distortion of lower symmetry was looked for, except any that an order of spins or orbitals brings, so the crystal may be unstable against one.", "Its volume ends 6% smaller than in the measured structure from which it began.", "Through its 7 O, Ca shares an edge with 1 Ca. That count leaves out C.", "No moments survive from a start with parallel spins.", "The band gap is indirect, from Γ to the zone-boundary point k = (0.5, 0, 0). The least direct gap lies at the zone-boundary point k = (0.5, 0, 0). Here k is in the reciprocal axes of the conventional cell."]}, "run_times": {"relaxation_and_ground_state": ["The learned potential PET-MAD, first guess at the structure, which DFT may not use (50 atoms): 33 s on 4 vCPUs (AMD EPYC).", "r²SCAN+rVV10 single point, 3 runs (50 atoms): from 14 s (24 k-points, spin-polarised) to 20 s (90 k-points) on 16 vCPUs (AMD EPYC), summing to 49 s.", "r²SCAN+rVV10 relaxation, 3 runs (50 atoms): from 10 s (24 k-points, 2 steps) to 25 s (24 k-points, 12 steps) on 16 vCPUs (AMD EPYC), summing to 59 s.", "r²SCAN+rVV10 single point with band energies, 3 runs (50 atoms, 24 k-points): from 12 s (bands at 30 k-points) to 25 s (bands at 114 k-points) on 16 vCPUs (AMD EPYC), summing to 57 s.", "Together these used 46 vCPU-minutes."]}}